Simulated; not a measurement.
{"formula": "VFeNiRu", "space_group": "Pmmm", "property": "Bader charges", "method": {"name": "r²SCAN, with Bader's analysis of the density", "program": "our DFT code", "known_error": "In our tests on over 100 crystals, our DFT code's and VASP's mean charges of an element differed by 0.01 e in the median, and by about 0.3 e at most, in perchlorates, where our DFT code's match a calculation with all the electrons."}, "notes": ["A Bader charge is not an oxidation state: in a salt it's usually smaller, and in an alloy it also counts how the atoms share the space.", "Our own script averages the atoms' charges, and gives any maximum of the density on a bond between two like atoms of a non-metal or metalloid to those atoms.", "Electrons between the atoms, as in an electride, count as an atom's unless the density has a maximum there.", "The remaining notes are on the crystal's structure and ground state.", "r²SCAN puts the magnetic metals Cr, Fe and Co too low in energy beside many of their compounds, so one that has been made can seem unstable, most of all where that element is among its competing phases.", "r²SCAN can give a metal moments that are too large, or that the real one lacks, and can choose the wrong order."], "structure": {"cell": {"a": 3.534, "b": 3.629, "c": 3.83}, "sites": [["V", "1a", 0, 0, 0], ["Fe", "1g", 0, 0.5, 0.5], ["Ni", "1d", 0.5, 0, 0.5], ["Ru", "1f", 0.5, 0.5, 0]], "relaxed_in": "r²SCAN", "starting_structure": "a calculated one from the Alexandria database"}, "values": {"mean_charges_e": {"V": 1.08, "Fe": 0.18, "Ni": -0.48, "Ru": -0.78}, "mean_basin_volumes_Å3": {"V": 9.4, "Fe": 11.2, "Ni": 12.2, "Ru": 16.2}}, "ground_state": {"method": "r²SCAN", "program": "our DFT code", "energy_above_hull_meV_per_atom": 54, "magnetic_order": "ferrimagnetic"}, "run_times": {"this_property": ["Our DFT code, r²SCAN single point with Bader charges (4 atoms, 4,056 k-points, spin-polarised): 45 s on 16 vCPUs (AMD EPYC)."]}}